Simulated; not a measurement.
{"formula": "LaYRh4In2", "space_group": "P-6m2", "property": "orbital make-up of the electronic states", "method": {"name": "r²SCAN, with Löwdin's projections of the states", "program": "our DFT code", "known_error": "In our tests on 61 crystals, our DFT code and VASP agreed within 0.05 eV on a centre and 1 point on a share nine times in ten, but another choice of orbitals often changes a share by 10 to 60% of itself, and typically moves a centre by 0.1 eV, or by 0.3 for an early metal's d and 0.7 for a metal's p."}, "notes": ["Our DFT code projects the states on free atoms' orbitals, made orthogonal by Löwdin's method, and our own script averages over energy, so counts and shares are approximate.", "A shell's centre is the mean energy of the middle 80% of its filled states, over all its element's atoms, and its marks are the means around their 10% and 90% points. Its count includes its share of the bonds, so a formally empty shell has one too.", "Energies are from the Fermi level, and states are counted down to −12 eV, or −17 for La 5d, Y 4d, In 5s and In 5p. A shell may have gaps between its marks, so its centre is a mean and needn't be a level. Weight in a distant band can pull a mark far out, and the centre too.", "Densities of states are of both spins, and are converged to about 5%, except beside narrow peaks and in dips. Those at the Fermi level are averaged over about 0.1 eV, so beside a steep edge they take in its tail.", "The rest of the states lies in shells that aren't named, such as most elements' outer s, or in no orbital, as between the atoms. Most metals' empty p shells aren't projected on, so their neighbours' counts and shares take in part of that weight.", "The d shells of La and Y are wide enough to take in part of the neighbours' states, so their weight in the filled states and at the Fermi level can be too high.", "The f shell of La is empty in the free atom, so its count is mixed in from other states, and its weight in the filled states and at the Fermi level depends much on the projection.", "These states are calculated without spin–orbit coupling, which would split In 5p."], "values": {"filled_shells": {"La 5d": {"electrons_per_atom": 2.0, "centre_eV": -2.38, "lower_mark_eV": -5.2, "upper_mark_eV": -0.5}, "La 4f": {"electrons_per_atom": 0.2, "centre_eV": -1.57, "lower_mark_eV": -3.2, "upper_mark_eV": -0.4}, "Y 4d": {"electrons_per_atom": 1.9, "centre_eV": -2.37, "lower_mark_eV": -5.2, "upper_mark_eV": -0.3}, "Rh 4d": {"electrons_per_atom": 8.5, "centre_eV": -1.96, "lower_mark_eV": -3.4, "upper_mark_eV": -0.7}, "In 5s": {"electrons_per_atom": 1.2, "centre_eV": -6.05, "lower_mark_eV": -7.1, "upper_mark_eV": -1.7}, "In 5p": {"electrons_per_atom": 1.9, "centre_eV": -2.89, "lower_mark_eV": -4.5, "upper_mark_eV": -0.8}}, "states_at_the_fermi_level_per_eV_per_atom": 0.52, "mean_states_per_eV_per_atom_in_ranges_from_the_fermi_level": {"−1.5 to 0 eV": 1.29, "−0.3 to 0 eV": 0.75, "0 to 0.3 eV": 0.53, "0 to 1.5 eV": 0.56}, "shares_at_the_fermi_level_percent": {"Rh 4d": 45, "La 5d": 14, "In 5p": 14, "Y 4d": 9, "In 5s": 3, "La 4f": 1, "the rest": 13}, "states_at_the_fermi_level_per_eV_per_atom_of_its_element": {"La 5d": 0.6, "La 4f": 0.038, "Y 4d": 0.39, "Rh 4d": 0.47, "In 5s": 0.072, "In 5p": 0.28}}, "structure": {"cell": {"a": 4.514, "c": 9.067}, "sites": [["La", "1a", 0, 0, 0], ["Y", "1d", "1/3", "2/3", 0.5], ["Rh", "2g", 0, 0, 0.3433], ["Rh", "2h", "1/3", "2/3", 0.1718], ["In", "2i", "2/3", "1/3", 0.2626]], "relaxed_in": "r²SCAN", "starting_structure": "a calculated one from the Open Quantum Materials Database"}, "ground_state": {"method": "r²SCAN", "program": "our DFT code", "energy_above_hull_meV_per_atom": 106, "magnetic_order": "none"}, "notes_on_the_results": {"notes": ["Within 1.5 eV of the Fermi level the density of states, per eV and atom and averaged over about 0.1 eV, is highest (2.00) at −1.30 eV. Within 1.5 eV of the Fermi level it is lowest (0.34) at the upper end of that range."]}, "run_times": {"this_property": ["Our DFT code, r²SCAN single point with density of states (8 atoms, 324 k-points, 2,312-point k-mesh for the density of states): 1.9 min on 4 vCPUs (Intel Xeon)."]}}